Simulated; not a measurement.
{"formula": "HfRhIrZn", "space_group": "F-43m", "property": "Bader charges", "method": {"name": "r²SCAN, with Bader's analysis of the density", "program": "our DFT code", "known_error": "In our tests on over 100 crystals, our DFT code's and VASP's mean charges of an element differed by 0.01 e in the median, and by about 0.3 e at most, in perchlorates, where our DFT code's match a calculation with all the electrons."}, "notes": ["A Bader charge is not an oxidation state: in a salt it's usually smaller, and in an alloy it also counts how the atoms share the space.", "Our own script averages the atoms' charges, and gives any maximum of the density on a bond between two like atoms of a non-metal or metalloid to those atoms.", "Electrons between the atoms, as in an electride, count as an atom's unless the density has a maximum there.", "The values leave out spin–orbit coupling."], "values": {"mean_charges_e": {"Hf": 1.8, "Rh": -0.8, "Ir": -1.38, "Zn": 0.39}, "mean_basin_volumes_Å3": {"Hf": 11.7, "Rh": 17.5, "Ir": 20.7, "Zn": 11.2}}, "structure": {"cell": {"a": 6.251}, "sites": [["Hf", "4a", 0, 0, 0], ["Rh", "4c", 0.25, 0.25, 0.25], ["Ir", "4d", 0.75, 0.75, 0.75], ["Zn", "4b", 0.5, 0.5, 0.5]], "relaxed_in": "r²SCAN", "starting_structure": "a calculated one from the Alexandria database"}, "ground_state": {"method": "r²SCAN", "program": "our DFT code", "energy_above_hull_meV_per_atom": 0, "magnetic_order": "none"}, "run_times": {"this_property": ["Our DFT code, r²SCAN single point with Bader charges (4 atoms, 15×15×15 k-mesh): 18 s on 4 vCPUs (AMD EPYC)."]}}